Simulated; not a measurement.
{"formula": "La3Mg2Sb3O14", "space_group": "R-3m", "property": "surface energy and band edges", "of": {"face": "(1 0 -1 4)", "terminations": ["2 O, with 2 O at 0.10 Å and LaMg2Sb at 0.44 Å beneath it as cut", "O, with La2Sb2O4 at 0.20 Å beneath it as cut"]}, "method": {"name": "r²SCAN on a slab", "program": "dft"}, "notes": ["The cut breaks 7.6 La–O (2.38 to 2.63 Å), 6.4 Sb–O (1.94 to 2.01 Å) and 2.5 Mg–O (1.97 to 2.12 Å) bonds per nm², besides 1.3 Mg–O (2.63 Å) contacts, for the two new faces together.", "The slab's two sides differ, so its energy and stress are their means, and any pair of numbers is in the order of the terminations.", "The slab is bare and stoichiometric. A learned potential (PET-OMat) chose its cut.", "The values leave out spin–orbit coupling.", "The remaining notes are on the crystal's structure and ground state.", "The gap in r²SCAN is typically 20 to 30% too narrow, by our tests."], "caution": "Some of these results are doubtful; see the notes after them.", "values": {"mean_surface_energy_J_per_m2": null, "ionisation_energy_eV": null, "electron_affinity_eV": null}, "structure": {"cell": {"a": 7.497, "c": 17.744}, "sites": [["La", "9d", 0.5, 0, 0.5], ["Mg", "3a", 0, 0, 0], ["Mg", "3b", 0, 0, 0.5], ["Sb", "9e", 0.5, 0, 0], ["O", "6c", 0, 0, 0.111], ["O", "18h", 0.1327, 0.8673, 0.687], ["O", "18h", 0.1422, 0.8578, 0.4413]], "relaxed_in": "r²SCAN", "starting_structure": "a calculated one from the Open Quantum Materials Database", "slab": {"atoms": 110, "thickness_A": 18.3, "surface_cell": {"a": 7.5, "b": 10.48, "gamma": 90.0}}}, "ground_state": {"method": "r²SCAN", "program": "dft", "energy_above_hull_meV_per_atom": 7, "magnetic_order": "none"}, "notes_on_the_results": {"notes": ["As cut, the slab has an electric field inside, from a polar cut or from charge that passes between its sides, and it wasn't relaxed. Another termination of this face needn't have one. Such a field tilts a slab's levels, and makes its energy depend on its thickness. So its figures are unreliable, and none is given as a value.", "The remaining notes are on the crystal's structure and ground state.", "The crystal lies 7 meV per atom above another structure of this formula, one from our own calculations in space group Cm."], "on_the_method": {"known_error": "None applies, since it gives no value."}}, "run_times": {"this_property": ["The learned potential PET-OMat, first guess at the structure, which DFT may not use (22 atoms): 9 s on 4 vCPUs (AMD EPYC).", "The learned potential PET-OMat, screening and relaxations of candidate slabs, 6 runs (at most 128 atoms): from 2.3 min (1 face) to 18 min (12 faces) on 16 vCPUs (AMD EPYC), summing to 39 min.", "r²SCAN single point, 28 runs: from 7 s (44 atoms, 24 k-points) to 19 min (176 atoms, 32 k-points, cell with vacuum) on 16 vCPUs, summing to 2.4 h.", "r²SCAN single point, 4 runs (22 atoms): from 34 s (42 k-points) to 57 s (60 k-points) on 4 vCPUs (Intel Xeon), summing to 2.7 min.", "r²SCAN single point, 2 runs (176 atoms, 30 k-points, cell with vacuum): 5.0 to 11 min each on 32 vCPUs.", "r²SCAN relaxation in a fixed cell, 3 runs (cell with vacuum): from 3.5 min (110 atoms, 3 k-points, 18 steps) to 11 min (176 atoms, 15 k-points, 8 steps) on 16 vCPUs, summing to 18 min.", "r²SCAN single point with band energies (22 atoms, 3×3×3 k-mesh, bands at 1 k-point): 15 s on 4 vCPUs (Intel Xeon).", "HSE06 single point with band energies (22 atoms, 3×3×3 k-mesh, bands at 1 k-point): 19 s on 16 vCPUs (AMD EPYC).", "Together these used 62 vCPU-hours.", "These runs were for 10 cuts of its faces together."]}}